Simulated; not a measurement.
{"formula": "Mg2Ti3O8", "space_group": "P6_3mc", "property": "point defect", "of": {"defect": "Al on Mg's site", "site": ["Mg", "2b", "1/3", "2/3", 0.3931]}, "method": {"name": "HSE06 supercell at one k-point, with the atoms held where r²SCAN left them after a search in PBEsol, and corrected for its size", "program": "VASP 6.6.1, with our DFT code for the band gap and the permittivities, and pydefect 0.10.1 for the correction"}, "notes": ["Charges from +1 to −1 were calculated, in a supercell of 78 atoms whose images lie 10.2 Å apart. There, at one mean-value k-point, away from Γ, VASP relaxed eleven defect structures with PBEsol, and then, with r²SCAN, the best at each charge that the defect held. A relaxation stops, often at its first step in the second functional, once it is predicted to gain under 4 meV more in the first or 8 meV in the second, and that gain is counted. One that runs out of steps may have up to 50 meV left. The size correction (after Kumagai and Oba) uses a static permittivity of 8 to 83 by axis. Of two sites it is on the one that is lowest at a charge of +1, by 0.05 eV in PBEsol. Its other charges were started only there, and on another site its levels may differ.", "Only the nearest neighbours are listed, so longer bonds may be left out.", "In such a compound of Ti, HSE06's gap may be too wide as well as too narrow, and the levels' depths err with it.", "The remaining notes are on the crystal's structure and ground state.", "In a wide-gap oxide of Ti, V, Nb, Ta, Mo or W, the gap in r²SCAN is typically 0 to 15% below the measured edge of absorption, by our tests."], "caution": "Some of these results are doubtful; see the notes after them.", "structure": {"cell": {"a": 5.915, "c": 9.341}, "sites": [["Mg", "2b", "1/3", "2/3", 0], ["Mg", "2b", "1/3", "2/3", 0.3931], ["Ti", "6c", 0.1628, 0.8372, 0.6726], ["O", "2a", 0, 0, 0.0649], ["O", "2b", "1/3", "2/3", 0.7856], ["O", "6c", 0.1634, 0.8366, 0.2713], ["O", "6c", 0.4811, 0.5189, 0.5503]], "relaxed_in": "r²SCAN", "starting_structure": "a calculated one from the Materials Project"}, "values": {"host_band_gap_eV": 4.39, "stable_charges": null, "transition_levels": [{"charges": "+1/0", "above_valence_band_eV": null, "below_conduction_band_eV": null}]}, "ground_state": {"method": "r²SCAN", "program": "our DFT code", "energy_above_hull_meV_per_atom": 48, "magnetic_order": "none"}, "notes_on_the_results": {"notes": ["VASP then ran HSE06 on two of the defect's structures and on the perfect cell, with the atoms held. Those are the states that were stable in r²SCAN or might become so, and the hybrid hasn't tested any other charge. The valence-band top is the perfect cell's highest level, moved by r²SCAN's step from its k-point to the true top, and the gap of 4.4 eV is HSE06's by our DFT code.", "The study in r²SCAN has these doubts. An electron traps itself beside it by 0.57 eV, and in the perfect crystal by 0.52 eV, so the defect hardly binds it, and the energy and levels at a charge of 0 aren't counted. The hybrid ran only on its structures, so a level beside a charge of 0 isn't settled here either.", "As the Fermi level rises through the gap, the defect's charge seems to go from +1 to 0. (+1/0) isn't settled, and came out 3.96 eV above the valence-band top and 0.43 eV below the conduction-band bottom. No negative state was found to be stable in the gap (but no starting structure put a second electron into the first one's distortion).", "Counting from the valence-band top, the study from r²SCAN's energies, in the same gap, has (+1/0) at 3.82 eV. That study's energy at a charge of 0 isn't plain r²SCAN's, whose self-interaction tends to spread a carrier. The trapped electron's energy is taken from its orbital, as calculated in the same structure without that carrier. Not all of that study's levels are settled.", "At a charge of +1, it has 6 O at 1.96 Å, where Mg had 6 O at 2.08 to 2.11 Å. At a charge of 0, with one unpaired electron and 60% of the atoms' spin on one Ti, it has 6 O at 1.90 to 1.98 Å, where Mg had 6 O at 2.08 to 2.11 Å.", "With self-interaction taken out, the study in r²SCAN traps an electron 0.57 eV from the conduction-band bottom, at a charge of 0. Methods can differ by half an eV or more on such a carrier, even on one structure.", "At a charge of −1 the extra electrons spread widely from each of the search's usual starting structures that settled in PBEsol, whose conduction band lies too low. So four distorted starting structures were relaxed again at a k-point where that band lies 0.14 eV higher. None gave a settled structure with those electrons localised in the gap. A DX centre isn't ruled out.", "The remaining notes are on the crystal's structure and ground state.", "Learned potentials relaxed some other structures of this formula and put them higher, and DFT didn't calculate them, so one may still be lower."], "on_the_method": {"known_error": "Twenty donors' levels were 0.13 eV from measured ones on average, but the eight deeper than 0.1 eV were 0.3 off and the worst 1.2."}}, "run_times": {"this_property": ["Our DFT code, r²SCAN single point (26 atoms, 48 k-points): 7 s on 4 vCPUs (Intel Xeon 6975P-C).", "Our DFT code, HSE06 single point with band energies (26 atoms, 32 k-points, bands at 1 k-point): 62 s on 16 vCPUs (AMD EPYC).", "Our DFT code, r²SCAN single point with band energies (26 atoms, 75 k-points, bands at 4 k-points): 15 s on 4 vCPUs (Intel Xeon 6975P-C).", "Our DFT code, r²SCAN DFPT Γ-point phonons, permittivity and Born charges with their ground state (26 atoms, 48 k-points, further k-points of its own for the field's response): 72 s on 16 vCPUs (AMD EPYC).", "pydefect, finite-size charge corrections, 18 runs: 2 s each on 4 vCPUs (Intel Xeon), summing to 36 s.", "Its runs, timed or not, include those on the perfect crystal, and the semilocal search for the defect's structures."]}}